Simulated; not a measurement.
{"fragment": "SiClF", "formula": "SiClF", "face": "C49-TiSi₂(021)", "about": "Part of a network of reactions for the thermal atomic layer deposition of TiSi2 on itself. The slab was cut from the crystal at rev-vdW-DF2's lattice (a = 3.537, b = 13.585, c = 3.572 Å), and is 8.6 Å thick, with its lowest 56% of atoms held and Si outermost. In rev-vdW-DF2 it had the lowest surface energy, by only 0.1%, of 34 endings of 9 low-index faces that aren't polar, each in its smallest cell, at chemical potentials midway between those of the film's equilibria with its two neighbouring solids. In rev-vdW-DF2's tests of this slab with Cl, CO and an adatom, a finer k-mesh than the energies' moved an energy of adsorption by up to 0.010 eV (0.7%), a wider cell (where the site was the same) by 0.01 eV (0.8%), and more held layers by 0.04 eV (3.3%), where the percentages are of those energies' mean size. By rev-vdW-DF2's static energies this ending would take up more Si even at the film's Si-poor limit, so a lone fragment here binds to a face that would probably be partly covered. The solid TiSi2 of a cycle's reactions is the usual form, against which this one's static energy is -0.015 eV an atom in rev-vdW-DF2. The film is taken to be this form of the crystal, though it may grow in another, or be amorphous.", "method": "Plane-wave PAW DFT. rev-vdW-DF2 made the structures and vibrations, from starts that learned potentials proposed, and r²SCAN+rVV10, optB88-vdW and RPBE are single points on those structures. optB88-vdW is close kin to rev-vdW-DF2, so their agreement shows little, and RPBE has no dispersion, so it binds large fragments too weakly. A star marks what is adsorbed. Each fragment is alone in its cell on a clean face, where a film that grows is crowded and rough. Energies are electronic, with no zero-point energy unless they say so. The slab is Ti30Si60, with its lowest 50 atoms held, in a cell of 1.36 nm² by 25 Å, with a dipole correction. Its k-mesh is 2×2 shifted for structures and 3×3 for energies, which are extrapolated from a Gaussian smearing of 0.2 eV. Each energy had a search for lower electronic states. rev-vdW-DF2's also tested for a magnet, and the other methods have spin only where it found one. Free molecules and solids were relaxed in rev-vdW-DF2 too, in cells and meshes of their own, and each method has one cutoff for them and the slab. Atoms count as bonded within 1.22 times the sum of their covalent radii plus 0.1 Å, and hollows of different stacking aren't told apart. Wavenumbers are with the slab held still, so by the reduced mass the stretch of a bond to one of its atoms is too low, by up to about half where that atom is much the lighter.", "search": "The learned potential PET-MAD relaxed 112 starts, which were made by docking it at random sites. It then tried 64 changes to the lowest. Another learned potential relaxed 144 more starts. DFT relaxed 5 of the proposed structures.", "known_errors": ["Against 9 binding energies of H, O and small molecules on Ru, Rh and Ir, derived from measurements, the mean absolute error was 0.33 eV (29% of the mean size) in rev-vdW-DF2, 0.49 (43%) in r²SCAN+rVV10, 0.33 (29%) in optB88-vdW and 0.29 (25%) in RPBE. In rev-vdW-DF2, all of them were too strong. RPBE's error is mostly that of NH₃ and two alkanes, which it binds too weakly or not at all. In rev-vdW-DF2, 7 differences between them of over 0.2 eV (0.61 on average) were 25% off, and 100% had the right sign. So rev-vdW-DF2 missed our pass mark (0.2 eV and 25%, with differences under 50% off and 85% right in sign). Trends between faces are barely tested. No measured case had a halogen, a precursor or a large ligand, or was on Mo or a compound.", "A random 75 early fragments were searched again, about three times as hard and from another seed. In rev-vdW-DF2 that found a state over 0.1 eV lower (3% of a mean formation energy) in 6 of them, by at most 0.8 eV. The larger ones among them had had about 50 to 65 starts on PET-MAD, where later ones have 112."], "first_starts_that_became_something_else_on_PET-MAD": {"SiF* + Cl*": 16, "Cl* + F* + Si*": 4, "SiCl* + F*": 3}, "formation_energy_eV": {"reaction": "HF(g) + SiH4(g) + HCl(g) → SiClF* + 3 H2(g)", "rev-vdW-DF2": -2.69, "r²SCAN+rVV10": -2.88, "optB88-vdW": -2.71, "RPBE": -2.02, "range": "0.86 eV, 33% of their mean size (0.19 eV without RPBE)", "signs": "agree"}, "in_rev-vdW-DF2": {"bonded": "Si to 2 Si", "bonds_to_the_slab_Å": {"Si2–Si(s)": [2.38, 2.38]}, "own_bonds_Å": {"F1–Si2": 1.62, "Si2–Cl3": 2.09}, "bader_charge_e": -0.15, "bader_charges_e": {"F1": -0.87, "Si2": 1.46, "Cl3": -0.73}, "work_function_eV": {"clean": 4.95, "with_it": 5.14}, "largest_move_of_a_slab_atom_Å": 0.12, "wavenumbers_cm-1": "47 66 112 114 159 276 302 494 807", "poses_and_their_eV_above_it_on_the_structures_mesh": [["Si to 2 Si", 0.0], ["Si to 2 Si", 0.07], ["Si to 2 Si", 0.17], ["Si to 1 Si and 1 Ti", 0.25], ["Si to 1 Si and 1 Ti; Cl to 1 Ti", 0.39]], "structure_Å": "F1 0.00 0.00 2.19; Si2 -0.88 -1.01 1.28; Cl3 -1.87 -2.15 2.71; Si(s) 0.29 -2.31 -0.34; Si(s) -2.33 -0.04 -0.34"}, "run_times": ["a search for a fragment's poses with the learned potential PET-MAD (93 atoms): 687 s on 16 vCPUs (Intel Xeon).", "relaxations with a learned potential, and not DFT (93 atoms): 17 s on one shared H100.", "rev-vdW-DF2 relaxation of a slab, 6 runs (90 to 93 atoms): 52 to 168 s each on 16 vCPUs (AMD EPYC, Intel Xeon).", "rev-vdW-DF2 single point on a slab, with a search for lower electronic states, 3 runs (90 to 93 atoms): 31 to 283 s each on 16 vCPUs (AMD EPYC, Intel Xeon).", "r²SCAN+rVV10 single point on a slab, with a search for lower electronic states, 2 runs (90 to 93 atoms): 119 to 440 s each on 16 vCPUs (AMD EPYC, Intel Xeon).", "optB88-vdW single point on a slab, with a search for lower electronic states, 2 runs (90 to 93 atoms): 33 to 148 s each on 16 vCPUs (AMD EPYC, Intel Xeon).", "RPBE single point on a slab, with a search for lower electronic states, 2 runs (90 to 93 atoms): 33 to 44 s each on 16 vCPUs (AMD EPYC).", "rev-vdW-DF2 force constants of an adsorbate by finite differences in the DFT code (93 atoms): 693 s on 16 vCPUs (Intel Xeon)."]}